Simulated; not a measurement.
{"formula": "Ti10FeSb5", "space_group": "I422", "property": "Mössbauer parameters", "of": {"nucleus": "121Sb"}, "method": {"name": "r²SCAN", "program": "dft", "known_error": "In our tests its isomer shifts missed 16 measured ones by 0.5 mm/s on average, and its quadrupole couplings missed 83 measured ones of various elements, three of them Sb's, by 10% in the median."}, "notes": ["The parameters are for atoms at rest. Velocities are for the γ ray of 37.13 keV. The coupling is eQVzz, for the ground level's tabulated quadrupole moment Q of −543 mb (Stone, IAEA, INDC(NDS)-0833, 2021). A site's number counts its element's sites in the structure's order.", "The hyperfine field rests on the calculated magnetic order, leaves out its orbital and dipolar parts, and isn't given as a value. At Sb in Pd₂MnSb it was 15% too large (Phys. Rev. C 13, OSTI 7362589).", "The isomer shift is against InSb, from the density at the nucleus by a straight line that is fitted to the measured shifts of 16 sites. In our tests that line put InSb itself at +0.47 mm/s, and not at zero. How well it ranks similar crystals hasn't been tested.", "Spin–orbit coupling is left out, which can move the gradients at and beside Sb. In our tests it moved some heavy elements' by next to nothing, and Bi's in Bi₂Se₃ by over half.", "The gradients are those of the magnetic state, whose order, uneven filling of the orbitals or slight distortion can give a site a gradient or an asymmetry that the structure's symmetry forbids.", "The remaining notes are on the crystal's structure and ground state.", "r²SCAN can give a metal moments that are too large, or that the real one lacks, and can choose the wrong order."], "caution": "Some of these results are doubtful; see the notes after them.", "values": {"sites": {"Sb1": {"isomer_shift_mm_per_s": 2.69, "quadrupole_coupling_mm_per_s": -0.2, "Vzz_1e21_V_per_m2": 0.46, "asymmetry": 0.06, "Vzz_axis": "along c (towards a neighbouring Fe)", "contact_hyperfine_field_T": null}, "Sb2": {"isomer_shift_mm_per_s": 2.25, "quadrupole_coupling_mm_per_s": -5.67, "Vzz_1e21_V_per_m2": 12.9, "asymmetry": 0.76, "Vzz_axis": "at 62° to its shortest bond (to Ti)", "contact_hyperfine_field_T": null}}, "mean_isomer_shift_mm_per_s": 2.34}, "structure": {"cell": {"a": 10.464, "c": 5.237}, "sites": [["Ti", "4c", 0, 0.5, 0], ["Ti", "16k", 0.0756, 0.2186, 0.2395], ["Fe", "2a", 0, 0, 0], ["Sb", "2b", 0, 0, 0.5], ["Sb", "8j", 0.1634, 0.6634, 0.25]], "relaxed_in": "r²SCAN", "starting_structure": "a calculated one from the Materials Project"}, "ground_state": {"method": "r²SCAN", "program": "dft", "energy_above_hull_meV_per_atom": 0, "magnetic_order": "antiferromagnetic"}, "notes_on_the_results": {"notes": ["At Sb1, a coarser mesh of k-points changes the quadrupole coupling by 0.01 mm/s.", "At Sb1 the calculation gives a contact hyperfine field of size 14.1 T.", "At Sb2 the calculation gives a contact hyperfine field of size 0.0 to 2.9 T.", "By Löwdin's projections, Sb1's valence shell holds 1.50 s and 3.91 p electrons, of which the p orbital along the axis of Vzz holds 1.30 electrons, and the two across it 1.31 each on average; Sb2's valence shell holds 1.52 s and 3.89 p electrons, of which the p orbital along the axis of Vzz holds 1.26 electrons, and the two across it 1.31 each on average. These counts move charge from anions to cations, so they compare only between sites with like neighbours, and to about 0.03 electron. In our tests an imbalance of under 0.2 electron followed the gradient poorly. In a few test crystals an s electron was worth about −19 mm/s of shift, and a p electron +1."]}, "run_times": {"this_property": ["r²SCAN single point with electric field gradients, 2 runs (32 atoms, spin-polarised): 99 s (96 k-points) and 3.0 min (180 k-points) on 16 vCPUs (AMD EPYC).", "r²SCAN single point (32 atoms, 160 k-points, spin-polarised): 5.2 min on 16 vCPUs (AMD EPYC).", "Together these used 2.6 vCPU-hours."]}}